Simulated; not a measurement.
{"property": "core-level binding energies and their shifts (XPS)", "surface": "bare Cu(111)", "species": "SiMe3(OH) (hydroxytrimethylsilane), adsorbed whole. Its O is bonded to 1 Cu of the surface.", "structure_from": "r²SCAN+rVV10 in our DFT code relaxed it, after a search with a learned potential. It's the lowest structure found in which the adsorbate stays whole, and its reactions, which may lead lower, weren't searched for. In that functional it lies at -0.74 eV from the clean slab and the free adsorbate.", "series": ["Core levels after adsorption of trimethylsilyl compounds, Me3SiX, on bare Cu(111), changing the group X", "Core levels after adsorption of SiMe3(OH) on the close-packed faces of bare metals, changing the metal", "Core levels after adsorption of SiMe3(OH) on the metals, nitrides and oxides that meet in selective deposition, changing the surface"], "slab": "The slab was cut from the bulk crystal, with 4 atomic layers. The lowest 2 are held at the bulk's places. Here its cell has 64 Cu, Si, 3 C, 10 H and O in all, on 0.88 nm², which makes 1.14 of the added species per nm².", "definition": "A binding energy is the energy that takes one electron out of that atom's core shell, with the other electrons relaxed and the nuclei held, as in the main line of an X-ray photoelectron spectrum (XPS). It counts from the Fermi level. For a shift from a gas, the clean face's work function is added. A shift is this line less the other, so that a positive one is a higher binding energy. Its initial-state part is the change in the depth of the shell's Kohn–Sham level without a hole, and its final-state part is the rest, which is negative where the hole is better screened. Satellites, multiplets and vibrations are left out.", "method": "Plane-wave PAW DFT in VASP 6.6.1, in r²SCAN, RPBE and PBEsol, all on that one structure, with a cutoff of 450 eV, real-space projectors, Gaussian smearing of 0.15 eV, a shifted 4×4 mesh, and the Coulomb kernel cut off across the vacuum. The PAW files are Cu, Si_GW, C, H and O. Each energy is the difference of two self-consistent total energies, with and without the hole (ΔSCF). The hole is spherical and has no spin, and the rest of the core is frozen. The runs have no spin. The electron goes to the Fermi level. Our own classical correction, for a charge and its mirror image with the calculated dipole, takes out the repulsion of the hole's periodic images. Charges are Bader's, from critic2, and count the hole's own. They're only a rough guide to a shift, since a hole makes its atom's basin swell, and the border between two atoms of one element moves easily. So a species' gain of Bader electrons overstates what the hole draws from the slab, most of all where its atom is bonded to the surface. A bond here is a distance within about 0.4 Å of the sum of two covalent radii.", "scale": "The calculation gives only differences, so each functional is made to match one measured line of each element, which no shift depends on: Si 2p3/2 at 107.1 eV in SiH4 gas (our estimate from the 107.3 eV that Ozaki et al., 2016 give for Si 2p, which we take for the doublet's centre); O 1s at 539.9 eV in H2O gas (as given by Ozaki et al., 2016); C 1s at 290.84 eV in CH4 gas (as given by Wang and Chong, 2025); Cu 2p3/2 at 932.7 eV from the Fermi level in copper (as given by the X-Ray Data Booklet).", "known_errors": "Our lab check was on faces of metals, clean and with atoms or small molecules. r²SCAN missed 19 measured shifts of the substrate's own top atoms by 0.07 eV on average, or 20% of their mean size (RPBE by 0.06 eV and PBEsol by 0.06 eV), and by 0.1 at most, and had the right sign in 15 of the 15 of 0.2 eV or more. It missed 34 binding energies by 0.20 eV on average, or 0.05% (RPBE by 0.26 eV and PBEsol by 0.27 eV), and by 0.7 at most. In a change of those from one species or surface to another it missed by 0.29 eV, or 23% of the changes' mean size. That met our own marks. It had no case like this one, with such a species on this sort of substrate, so these values' errors may be larger. On the molecules by which we chose the PAW files, r²SCAN's shifts differed on average from those of all-electron PySCF, whose whole core relaxes, by 0.18 eV for Si (7%; 6 molecules; 0.11 eV in the final-state part alone), 0.03 eV for O (2%; 8 molecules; 0.05 eV in the final-state part alone), 0.05 eV for C (1%; 10 molecules; 0.03 eV in the final-state part alone) and 0.09 eV for Cu (16%; 3 molecules; 0.10 eV in the final-state part alone). In tests on Al, Cu or Ru, a line moved by 0.02 eV on average and 0.07 at most with the holes twice as far apart, at the same coverage (6 holes, in PBEsol); by 0.01 eV on average and 0.02 at most with a finer k-mesh (6 holes, in PBEsol); by 0.04 eV on average and 0.14 at most with a cutoff of 600 eV and exact projectors (6 holes, in r²SCAN). At the top of a tall species the holes' distance moved one by 0.11 eV. No thicker slab of a metal was tested. No shift of a surface species from a free molecule was checked against measurements, and such a one also has the error of the face's vacuum level. The lines are for this coverage, and include the field of the species in the other cells. In three PBEsol tests outside metals, a quarter of the coverage moved a line by 0.14 to 0.37 eV, or 14 to 27% of the species' change to the vacuum level. A line also depends on its structure: bonds 0.02 Å shorter moved one molecule's Hf 4f by 0.22 eV.", "substrate": {"about": "Its own lines are of a hole in a supercell of 64 atoms of the bulk crystal, at the slab's calculated lattice. The scales' crystals have lattices of their own, so even a pure metal's line can differ a little from the one that sets its scale.", "binding_energy_eV": {"Cu 2p3/2": {"r²SCAN": 932.8, "RPBE": 932.81, "PBEsol": 932.81}}, "clean_face's_work_function_eV": {"r²SCAN": 4.85, "RPBE": 4.61, "PBEsol": 4.92}, "work_function_with_the_species_in_r²SCAN_eV": 3.78}, "lines": [{"line": "Si 2p3/2", "atom": "Si1", "which_is": "Si in SiMe3(OH), bonded to O and 3 C", "atoms_like_it_with_itself": 1, "bond_lengths_ang": {"O": [1.69], "C": [1.85, 1.86, 1.86]}, "height_over_the_clean_face's_outermost_heavy_atom_ang": 3.6, "doubt": "With a hole in every cell the work function is under 2 eV, so the species probably draws too many electrons. In one such test, putting the holes twice as far apart cut those by 30%, and the line by 0.11 eV.", "binding_energy_eV": {"r²SCAN": 101.35, "RPBE": 101.33, "PBEsol": 101.19}, "shifts": [{"from": "free SiMe3(OH)'s Si bonded to O and 3 C", "eV": {"r²SCAN": -0.28, "RPBE": -0.45, "PBEsol": -0.35}, "initial-state_part_in_r²SCAN_eV": 1.38, "final-state_part_in_r²SCAN_eV": -1.66}], "in_r²SCAN": {"bader_charge_without_and_with_the_hole_e": [2.89, 2.19], "species'_gain_of_bader_electrons_with_the_hole": 0.35, "correction_for_the_hole's_images_already_included_eV": -0.2}}, {"line": "O 1s", "atom": "O2", "which_is": "O in SiMe3(OH), bonded to H and Si, and to Cu of the surface", "atoms_like_it_with_itself": 1, "bond_lengths_ang": {"H": [0.97], "Si": [1.69], "surface Cu": [2.16]}, "height_over_the_clean_face's_outermost_heavy_atom_ang": 2.3, "binding_energy_eV": {"r²SCAN": 532.4, "RPBE": 532.34, "PBEsol": 532.32}, "shifts": [{"from": "free SiMe3(OH)'s O bonded to H and Si", "eV": {"r²SCAN": -0.88, "RPBE": -1.09, "PBEsol": -0.9}, "initial-state_part_in_r²SCAN_eV": 1.93, "final-state_part_in_r²SCAN_eV": -2.81}], "in_r²SCAN": {"bader_charge_without_and_with_the_hole_e": [-1.45, -0.99], "species'_gain_of_bader_electrons_with_the_hole": 0.41, "correction_for_the_hole's_images_already_included_eV": -0.06}}, {"line": "C 1s", "atom": "C3", "which_is": "C in SiMe3(OH), bonded to 3 H and Si", "atoms_like_it_with_itself": 3, "bond_lengths_ang": {"H": [1.09, 1.09, 1.1], "Si": [1.85]}, "height_over_the_clean_face's_outermost_heavy_atom_ang": 3.4, "doubt": "With a hole in every cell the work function is under 2 eV, so the species probably draws too many electrons. In one such test, putting the holes twice as far apart cut those by 30%, and the line by 0.11 eV.", "binding_energy_eV": {"r²SCAN": 284.25, "RPBE": 284.33, "PBEsol": 284.2}, "shifts": [{"from": "free SiMe3(OH)'s C bonded to 3 H and Si (the one at 289.81 eV in r²SCAN, 1.86 Å from its heavy neighbour)", "eV": {"r²SCAN": -0.71, "RPBE": -0.84, "PBEsol": -0.74}, "initial-state_part_in_r²SCAN_eV": 1.13, "final-state_part_in_r²SCAN_eV": -1.84}], "in_r²SCAN": {"bader_charge_without_and_with_the_hole_e": [-0.73, -1.45], "species'_gain_of_bader_electrons_with_the_hole": 0.31, "range_of_the_like_atoms'_initial-state_shifts_from_this_one_eV": [-0.03, 0.17], "correction_for_the_hole's_images_already_included_eV": -0.17}}, {"line": "Cu 2p3/2", "atom": "Cu4", "which_is": "surface Cu bonded to 9 Cu, and to O of the species", "atoms_like_it_with_itself": 1, "bond_lengths_ang": {"Cu": "2.53 to 2.56", "species O": [2.16]}, "height_over_the_clean_face's_outermost_heavy_atom_ang": 0.1, "binding_energy_eV": {"r²SCAN": 932.42, "RPBE": 932.42, "PBEsol": 932.42}, "shifts": [{"from": "the substrate's own line", "eV": {"r²SCAN": -0.38, "RPBE": -0.39, "PBEsol": -0.39}, "initial-state_part_in_r²SCAN_eV": -0.4, "final-state_part_in_r²SCAN_eV": 0.02}], "in_r²SCAN": {"bader_charge_without_and_with_the_hole_e": [0.16, 0.66], "correction_for_the_hole's_images_already_included_eV": 0.0}}], "agreement_of_the_functionals": {"shifts_whose_sign_they_agree_on": 4, "shifts_whose_sign_they_disagree_on": 0, "their_mean_span": "0.13 eV, or 23% of the shifts' mean size"}, "clean_face's_top_atoms'_binding_energies_in_r²SCAN_eV": ["Cu bonded to 9 Cu, 0.0 Å deep: 932.48", "Cu bonded to 12 Cu, 2.0 Å deep: 932.77"], "structure": {"about": "In Å, with z along the outward normal. The atoms with lines are numbered, and the rest of the species and the slab's nearest atoms follow.", "cell_ang": [[10.07, 0.0, 0.0], [-5.035, 8.721, 0.0], [0.0, 0.0, 23.0]], "atoms": ["Si1 0.00 0.00 0.00", "O2 -0.98 0.46 -1.30", "C3 1.55 1.00 -0.17", "Cu4 -0.75 0.43 -3.45", "H 2.20 0.86 0.70", "H 1.33 2.07 -0.27", "H 2.13 0.70 -1.05", "C 0.34 -1.82 -0.09", "H -0.58 -2.41 -0.11", "H 0.93 -2.16 0.77", "H 0.91 -2.08 -0.99", "C -0.95 0.43 1.55", "H -0.37 0.18 2.44", "H -1.17 1.50 1.58", "H -1.89 -0.12 1.60", "H -1.93 0.31 -1.20", "Cu 1.78 0.43 -3.58", "Cu -2.04 -1.76 -3.58", "Cu -2.03 2.63 -3.57", "Cu 0.51 -1.76 -3.58", "Cu 0.50 2.63 -3.57", "Cu 0.49 1.15 -5.56", "Cu -2.00 1.15 -5.57", "Cu -0.75 -1.01 -5.57", "Cu -3.31 0.43 -3.59", "Cu -3.28 4.79 -3.56", "Cu -2.02 -6.11 -3.56", "Cu -5.79 0.43 -3.56", "Cu 3.02 -1.75 -3.56", "Cu -0.76 -3.93 -3.56"]}, "run_times": ["the ground state of a slab in VASP, in PBEsol and then RPBE and then r²SCAN (79 atoms): 2,696 s on 16 vCPUs (AMD EPYC).", "a core hole of a slab in VASP, in PBEsol and then RPBE and then r²SCAN, 4 runs (79 atoms): 1,660 to 2,308 s each on 16 vCPUs (AMD EPYC)."]}